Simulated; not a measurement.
{"formula": "CsZnGaF6", "space_group": "Imma", "property": "spin–orbit splittings at the band edges", "method": {"name": "r²SCAN with spin–orbit coupling", "program": "dft", "known_error": "In our tests on 11 semiconductors with no atom heavier than tellurium, r²SCAN's split-off energies were typically 5% under the measured ones (in Carrier and Wei, arXiv:cond-mat/0403409), while its gaps are usually too narrow, and its spin splittings have had only one test against measurement (Sakano et al., arXiv:1205.3005)."}, "notes": ["The bands, and so the gap, were made self-consistent with spin–orbit coupling, with no atom moved.", "The crystal has an inversion, which with time reversal keeps every level twofold, so no band's spins are split.", "The remaining notes are on the crystal's structure and ground state.", "The gap of a halide in r²SCAN is typically 25 to 35% too narrow, by our tests."], "structure": {"cell": {"a": 7.255, "b": 7.326, "c": 10.336}, "sites": [["Cs", "4e", 0, 0.25, 0.6224], ["Zn", "4c", 0.25, 0.25, 0.25], ["Ga", "4a", 0, 0, 0], ["F", "4e", 0, 0.25, 0.3248], ["F", "4e", 0, 0.25, 0.9423], ["F", "16j", 0.1848, 0.0461, 0.1221]], "relaxed_in": "r²SCAN", "starting_structure": "a calculated one from the Alexandria database"}, "values": {"r²SCAN_gap_without_the_coupling_eV": 4.81, "r²SCAN_gap_with_the_coupling_eV": 4.81, "valence_top_at": "Γ", "conduction_bottom_at": "Γ", "valence_spin_splitting_meV": 0, "valence_spin_splitting_coefficient_α_eV_Å": 0, "conduction_spin_splitting_meV": 0, "conduction_spin_splitting_coefficient_α_eV_Å": 0}, "ground_state": {"method": "r²SCAN", "program": "dft", "energy_above_hull_meV_per_atom": 0, "magnetic_order": "none"}, "notes_on_the_results": {"notes": ["Without the coupling, neither edge is a threefold level that lies clear of the other bands, so no split-off energy is given."]}, "run_times": {"this_property": ["r²SCAN+SOC single point with band energies (18 atoms, 48 k-points, with a search for the band edges over many further k-points): 19 s on 16 vCPUs (AMD EPYC)."]}}